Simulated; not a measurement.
{"formula": "BaCuCrF7", "space_group": "C2", "property": "refractive index and optical absorption", "method": {"name": "r²SCAN+U by independent particles, moved to HSE06's gap, without excitons, local fields, phonons or spin–orbit coupling", "program": "dft", "known_error": "We have no test on magnets, and in our tests on 54 other crystals with direct gaps over 1.2 eV, it missed the refractive index measured below the gap by 3% on average."}, "notes": ["The onsets share the error of HSE06's gap. In our tests on 44 magnetic insulators of 3d metals, HSE06 missed the measured gap, mostly an edge of absorption, by 0.7 eV on average, and was usually too wide.", "The remaining notes are on the crystal's structure and ground state.", "r²SCAN+U can choose the wrong magnetic order, or give one to a crystal that really has none."], "caution": "Some of these results are doubtful; see the notes after them.", "structure": {"cell": {"a": 10.636, "b": 9.872, "c": 5.636, "beta": 118.63}, "sites": [["Ba", "2a", 0, 0, 0], ["Ba", "2b", 0, 0.3681, 0.5], ["Cu", "4c", 0.1846, 0.5818, 0.123], ["Cr", "4c", 0.1897, 0.7949, 0.6329], ["F", "2a", 0, 0.5022, 0], ["F", "2b", 0, 0.8766, 0.5], ["F", "4c", 0.1215, 0.7398, 0.2686], ["F", "4c", 0.1274, 0.2273, 0.2628], ["F", "4c", 0.131, 0.1394, 0.7641], ["F", "4c", 0.1334, 0.6301, 0.7325], ["F", "4c", 0.246, 0.8845, 0.9727], ["F", "4c", 0.2461, 0.9584, 0.5226]], "relaxed_in": "r²SCAN+U (U = 1 eV on Cr)", "starting_structure": "a guess, made by putting other elements into another crystal's structure, and relaxing or resizing it with learned potentials"}, "values": {"refractive_index_at_long_wavelengths": 1.55, "electronic_permittivity": 2.41, "refractive_index_at_589_nm": 1.57, "refractive_index_at_589_nm_by_polarisation": {"nearly perpendicular to the ab plane": 1.56, "along b": 1.56, "at 5° from a": 1.57}, "birefringence_at_long_wavelengths": 0.018, "birefringence_at_589_nm": 0.018, "abbe_number": 63, "onset_of_direct_absorption_at_1_per_μm_eV": 4.34, "onset_above_band_gap_eV": 0.0, "onset_of_direct_absorption_at_10_per_μm_eV": 5.13, "direct_absorption_at_589_nm_per_μm": 0, "efficiency_of_an_ideal_solar_cell_0.5_μm_thick_by_direct_absorption_percent": 0.0}, "ground_state": {"method": "r²SCAN+U", "program": "dft", "energy_above_hull_meV_per_atom": 2, "magnetic_order": "antiferromagnetic", "kind_of_order_is_decided_in_this_method": false}, "notes_on_the_results": {"notes": ["Every transition is moved up by 2.97 eV, which makes the least direct gap 4.34 eV, as in HSE06. That is also its band gap.", "The transition across r²SCAN+U's least direct gap is forbidden or nearly so: its Kane energy 2|p|²/m is under 0.01 eV. No transition at that point up to 3.0 eV higher has a mean Kane energy of 1 eV.", "Some polarisation reaches 1 per μm at 4.34 eV, but from 4.54 to 4.95 eV none does, and only at 5.15 eV do they all. The first polarisation lies at 9° from c and the last nearly perpendicular to the bc plane, 85° apart. In between, the strongest absorption falls back to 0.00 per μm, at 4.68 eV.", "Up to 11 eV, the mean ε₂, smoothed by 0.1 eV, has 5 peaks, of which the lowest in energy and the most prominent are 0.49 at 5.2 eV, 0.32 at 6.6 eV, 0.90 at 8.3 eV and 1.8 at 10.4 eV.", "The shift exceeds the gap that it corrects, so the strength of the absorption near the edge is uncertain. Where that absorption is strong, the index is uncertain too, even at long wavelengths. In a magnet one shift for all transitions is crude, and those within an ion's own shell, which colour many such crystals, are missing.", "A weaker band lies below the main absorption, and the onset at 1 per μm may be either's.", "The remaining notes are on the crystal's structure and ground state.", "The magnetic order is undecided, since the lowest states are too close to rank with confidence.", "The crystal has moments on Cu, which has no U, and in our tests on such compounds the gap in r²SCAN+U was typically a third of HSE06's."]}, "run_times": {"this_property": ["HSE06 single point with band energies (40 atoms, 16 k-points, bands at 6 k-points, spin-polarised): 2.1 min on 32 vCPUs (Intel Xeon).", "r²SCAN+U single point with independent-particle optics (40 atoms, 84 k-points, 338 bands, k·p interpolation between the k-points, spin-polarised): 7.2 min on 16 vCPUs (AMD EPYC).", "r²SCAN+U single point with independent-particle optics (40 atoms, 84 k-points, 1 k-point for the optics, 91 empty bands, spin-polarised): 6.1 min on 16 vCPUs (Intel Xeon).", "Together these used 4.7 vCPU-hours."]}}